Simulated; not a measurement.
{"conductor": "RhAl (CsCl type)", "boundary": "Σ41 (443)[1-10] symmetric tilt boundary", "disorientation_deg": 55.9, "series": ["The resistance of grain boundaries in RhAl (CsCl type): symmetric tilt about [1-10]", "The resistance of the Σ41 (443)[1-10] symmetric tilt boundary in cubic conductors"], "method": "Landauer transmission at zero bias between two semi-infinite perfect crystals, from plane-wave PAW DFT in our DFT code, in r²SCAN, PBEsol and LAK (the meta-GGA of Lebeda, Aschebrock and Kümmel), all on one structure. The junction's potential comes from a slab of 232 atoms, with about 15 Å or more of each crystal, k-points that span 57 Å or more, Fermi–Dirac occupations at 300 K and no search for lower electronic states. Each crystal's potential comes from a bulk run of its own. The plane waves fade out smoothly around 450 eV in r²SCAN, 360 eV in PBEsol and 570 eV in LAK. The conductance per area, G, is averaged over the electrons' energies at 300 K, with the atoms at rest, and is summed over 684 inequivalent k-points in r²SCAN, which the program refined. With G₁ and G₂ the perfect crystals' ballistic conductances, the specific resistance is 1/G − (1/G₁ + 1/G₂)/2, a formula that takes the arriving electrons' directions to be randomised. 1 fΩ m² is 10⁻¹⁵ Ω m². In r²SCAN, PBEsol and LAK we left out the program's second self-consistent run, at 300 K and on refined k-points.", "structure_found_by": "The clean boundary is flat, ordered and at 0 K. 2,921 trials on interatomic potentials, ranked by the learned potential PET-MAD, proposed its forms, at the crystal's own composition. r²SCAN relaxed the best in a periodic bicrystal, whose boundaries are about 13 Å apart, and this is the lowest that ended soundly, or the simplest that ties with it. It was then set between two perfect crystals at r²SCAN's lattice, which were held at the offset of that bicrystal's grains, and r²SCAN relaxed the 25 Å between them again, in a slab with about 7 Å or more of each.", "tests": "On 15 ordered grain boundaries in 11 conductors, 25 Å of each crystal in the slab changed the resistance by at most 0.5%. Relaxing a region about 10 Å thicker around each of those boundaries changed its resistance by at most 2%. As a second code, SIESTA with TBtrans repeated 200 of our smaller ordered boundaries in PBEsol, on the same structures and by the same formula. Of those, 95 had a guest, and 183 were drawn at random. It gave no result on 2 more. Our DFT code's whole resistance differed from SIESTA's by a median 1.3%, and by at most 20%.", "lab_check": "We found no usable measurement of the resistance of a boundary or fault in such a compound. On elemental metals' clean boundaries this method missed its lab check, as in earlier studies, since real polycrystals resisted up to several times as much.", "doubts": ["Some of these results are doubtful; see the notes after them."], "results": {"r²SCAN": {"specific_resistance_fOhm_m2": 3.9, "conductance_per_fOhm_m2": 0.1592, "perfect_crystal's_ballistic_conductance_per_fOhm_m2": 0.42, "percent_of_channels_reflected": 62.1, "program's_estimate_of_the_k_sum's_error_in_the_conductance_percent": 0.7}, "PBEsol": {"specific_resistance_fOhm_m2": 3.73, "conductance_per_fOhm_m2": 0.165, "perfect_crystal's_ballistic_conductance_per_fOhm_m2": 0.429, "percent_of_channels_reflected": 61.6, "program's_estimate_of_the_k_sum's_error_in_the_conductance_percent": 0.7}, "LAK": {"specific_resistance_fOhm_m2": 4.17, "conductance_per_fOhm_m2": 0.1509, "perfect_crystal's_ballistic_conductance_per_fOhm_m2": 0.407, "percent_of_channels_reflected": 62.9, "program's_estimate_of_the_k_sum's_error_in_the_conductance_percent": 0.7}}, "range_across_methods_as_percent_of_their_mean": 11.1, "resistivity_that_one_such_boundary_across_a_line_every_10_nm_would_add_uOhm_cm": {"r²SCAN": 39.0, "PBEsol": 37.3, "LAK": 41.7}, "copper_calculated_likewise": {"boundary": "Σ5 (210)[001] symmetric tilt boundary", "specific_resistance_fOhm_m2": {"r²SCAN": 0.142, "PBEsol": 0.14, "LAK": 0.146}, "this_boundary's_over_that": {"r²SCAN": 27, "PBEsol": 27, "LAK": 29}}, "the_boundary": {"about": "In r²SCAN, for the clean boundary in the periodic bicrystal. A bond joins unlike atoms within 3.22 Å. An atom is disturbed if its neighbours lie, as a root mean square, over a tenth of the shortest bond from their places in either grain.", "lattice_constants_A": [2.979, 2.979, 2.979], "energy_J_m2": 1.683, "excess_volume_A3_per_A2": 0.51, "repeat's_area_A2": 56.8, "the_boundary's_plane_is": "no mirror or glide plane", "disturbed_atoms_per_nm2": 37.0, "net_bonds_missing_per_nm2": 15.8, "shortest_distances_A": {"bicrystal": {"Al–Al": 2.46, "Al–Rh": 2.38, "Rh–Rh": 2.67}, "bulk": {"Al–Al": 2.98, "Al–Rh": 2.58, "Rh–Rh": 2.98}}}, "its_electrons": {"method": "r²SCAN", "percent_reflected_at_0.15_eV_below_the_Fermi_level_at_it_and_0.15_eV_above": [60, 62, 65], "least_and_most_Bader_charge_e": {"between_the_crystals": {"Al": [1.8, 2.17], "Rh": [-2.43, -1.72]}, "in_the_lower_crystal": {"Al": 2.15, "Rh": -2.14}}}, "structure": {"repeat_in_the_plane_A": [[4.2123, 0.0, 0.0], [-2.1061, 13.4859, 0.0]], "lower_crystal": {"fills_the_heights_below_A": 0.317, "vectors_A": [[4.2123, 0.0, 0.0], [2.1061, 13.4859, 0.0], [2.1061, 3.6182, 0.4652]], "atoms_A": [["Rh", 1.053, 0.611, 6.248], ["Al", 1.053, 0.282, 8.806]]}, "atoms_between_A": [["Al", 3.159, 2.582, 0.42], ["Rh", 1.053, 11.137, 0.671], ["Al", 1.053, 6.209, 0.891], ["Rh", 1.053, 1.267, 1.126], ["Al", -1.053, 9.823, 1.363], ["Rh", 3.159, 4.893, 1.588], ["Al", 1.053, 13.433, 1.822], ["Rh", 1.053, 8.51, 2.068], ["Al", 1.053, 3.575, 2.281], ["Rh", -1.053, 12.117, 2.529], ["Al", -1.053, 7.198, 2.762], ["Rh", 3.159, 2.253, 2.967], ["Al", 1.053, 10.803, 3.237], ["Rh", 1.053, 5.883, 3.45], ["Al", 1.053, 0.933, 3.678], ["Rh", -1.053, 9.495, 3.937], ["Al", 3.159, 4.568, 4.133], ["Rh", 1.053, 13.098, 4.375], ["Al", 1.053, 8.181, 4.647], ["Rh", 1.053, 3.243, 4.814], ["Al", -1.053, 11.786, 5.107], ["Rh", -1.053, 6.873, 5.316], ["Al", 3.159, 1.926, 5.491], ["Rh", 1.053, 10.479, 5.807], ["Al", 1.053, 5.558, 6.021], ["Rh", 1.053, 0.6, 6.213], ["Al", -1.053, 9.164, 6.539], ["Rh", 3.159, 4.229, 6.639], ["Al", 1.053, 12.766, 6.948], ["Rh", 1.053, 7.866, 7.197], ["Al", 1.053, 2.932, 7.386], ["Rh", -1.053, 11.465, 7.681], ["Al", 3.159, 6.542, 7.88], ["Rh", 3.159, 1.603, 7.974], ["Al", 1.053, 10.129, 8.43], ["Rh", 1.053, 5.223, 8.494], ["Al", 1.053, 0.308, 8.826], ["Rh", -1.053, 8.821, 9.094], ["Al", 3.159, 3.93, 9.188], ["Rh", 1.053, 12.485, 9.498], ["Rh", 1.053, 2.621, 9.864], ["Al", 1.053, 7.445, 9.883], ["Al", -1.053, 11.167, 10.29], ["Rh", 3.159, 6.144, 10.319], ["Al", 3.159, 1.336, 10.383], ["Rh", 1.053, 9.782, 10.912], ["Rh", 1.053, 0.109, 11.469], ["Rh", 3.159, 3.515, 11.636], ["Al", 1.053, 4.93, 11.696], ["Al", -1.053, 8.441, 11.749], ["Al", 1.053, 12.054, 12.057], ["Rh", -1.053, 10.936, 12.765], ["Al", 3.159, 1.219, 12.833], ["Rh", 3.159, 6.071, 12.997], ["Rh", 1.053, 2.43, 13.362], ["Al", 1.053, 7.375, 13.544], ["Al", 3.159, 3.755, 14.078], ["Al", -1.053, 13.354, 14.199], ["Rh", -1.053, 8.668, 14.314], ["Al", 1.053, 10.192, 14.366], ["Rh", 1.053, 5.025, 14.753], ["Rh", 3.159, 1.36, 15.208], ["Al", 3.159, 6.363, 15.435], ["Rh", -1.053, 11.208, 15.611], ["Al", 1.053, 2.687, 15.827], ["Rh", 1.053, 7.646, 16.135], ["Al", 1.053, 12.502, 16.169], ["Rh", 3.159, 4.019, 16.605], ["Al", -1.053, 8.96, 16.779], ["Rh", 1.053, 0.364, 16.964], ["Al", 1.053, 5.349, 17.231], ["Rh", 1.053, 10.252, 17.483], ["Al", 3.159, 1.682, 17.698], ["Rh", 3.159, 6.642, 17.987], ["Al", -1.053, 11.562, 18.107], ["Rh", 1.053, 3.011, 18.407], ["Al", 1.053, 7.965, 18.631], ["Rh", 1.053, 12.88, 18.84], ["Al", 3.159, 4.33, 19.109], ["Rh", -1.053, 9.262, 19.351], ["Al", 1.053, 0.697, 19.51], ["Rh", 1.053, 5.642, 19.811], ["Al", 1.053, 10.582, 19.987], ["Rh", 3.159, 2.019, 20.255], ["Al", -1.053, 6.962, 20.501], ["Rh", -1.053, 11.893, 20.703], ["Al", 1.053, 3.333, 20.947], ["Rh", 1.053, 8.276, 21.197], ["Al", 1.053, 13.202, 21.39], ["Rh", 3.159, 4.651, 21.659], ["Al", -1.053, 9.596, 21.879], ["Rh", 1.053, 1.032, 22.101], ["Al", 1.053, 5.97, 22.35], ["Rh", 1.053, 10.908, 22.568], ["Al", 3.159, 2.346, 22.807], ["Rh", -1.053, 7.287, 23.047], ["Al", -1.053, 12.221, 23.264], ["Rh", 1.053, 3.663, 23.506], ["Al", 1.053, 8.606, 23.744], ["Rh", 3.159, 0.048, 23.963], ["Al", 3.159, 4.981, 24.213], ["Rh", -1.053, 9.92, 24.431], ["Al", 1.053, 1.359, 24.667], ["Rh", 1.053, 6.299, 24.896]], "upper_crystal": {"fills_the_heights_above_A": 25.013, "vectors_A": [[-4.2123, 0.0, 0.0], [-2.1061, -13.4859, 0.0], [-2.1061, -3.6182, 0.4652]], "atoms_A": [["Rh", 1.053, 12.875, 18.85], ["Al", 1.053, 13.204, 21.408]]}}, "notes_on_the_results": {"doubts": ["Few or none of the search's random starts led straight to this form, so a lower one may well exist.", "In LAK: a crystal's potential in the slab strays from its bulk's by over 0.15 eV somewhere, so the slab may be too short."]}, "run_times": ["r²SCAN relaxation between two leads, in our DFT code (164 atoms): 168 s on 32 vCPUs (AMD EPYC).", "r²SCAN transmission in our DFT code (232 atoms): 7,217 s on 32 vCPUs (Intel Xeon).", "PBEsol transmission in our DFT code (232 atoms): 2,877 s on 32 vCPUs (AMD EPYC).", "LAK transmission in our DFT code (232 atoms): 11,488 s on 32 vCPUs (AMD EPYC 9755)."]}